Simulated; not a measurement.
{"formula": "NbFe2B4", "space_group": "Immm", "property": "orbital make-up of the electronic states", "method": {"name": "r²SCAN, with Löwdin's projections of the states", "program": "our DFT code", "known_error": "In our tests on 61 crystals, our DFT code and VASP agreed within 0.05 eV on a centre and 1 point on a share nine times in ten, but another choice of orbitals often changes a share by 10 to 60% of itself, and typically moves a centre by 0.1 eV, or by 0.3 for an early metal's d and 0.7 for a metal's p."}, "notes": ["Our DFT code projects the states on free atoms' orbitals, made orthogonal by Löwdin's method, and our own script averages over energy, so counts and shares are approximate.", "A shell's centre is the mean energy of the middle 80% of its filled states, over all its element's atoms, and its marks are the means around their 10% and 90% points. Its count includes its share of the bonds, so a formally empty shell has one too.", "Energies are from the Fermi level, and states are counted down to −12 eV, or −17 for Nb 4d and B 2p. A shell may have gaps between its marks, so its centre is a mean and needn't be a level. Weight in a distant band can pull a mark far out, and the centre too.", "Densities of states are of both spins, and are converged to about 5%, except beside narrow peaks and in dips. Those at the Fermi level are averaged over about 0.1 eV, so beside a steep edge they take in its tail.", "The rest of the states lies in shells that aren't named, such as most elements' outer s, or in no orbital, as between the atoms. Most metals' empty p shells aren't projected on, so their neighbours' counts and shares take in part of that weight.", "The remaining notes are on the crystal's structure and ground state.", "r²SCAN puts the magnetic metals Cr, Fe and Co too low in energy beside many of their compounds, so one that has been made can seem unstable, most of all where that element is among its competing phases.", "r²SCAN can give a metal moments that are too large, or that the real one lacks, and can choose the wrong order."], "caution": "The crystal's structure or ground state is in some doubt; see the notes after the results.", "values": {"filled_shells": {"Nb 4d": {"electrons_per_atom": 4.1, "centre_eV": -4.4, "lower_mark_eV": -10.0, "upper_mark_eV": -0.9}, "Fe 3d": {"electrons_per_atom": 6.7, "centre_eV": -2.72, "lower_mark_eV": -5.3, "upper_mark_eV": -0.6}, "B 2p": {"electrons_per_atom": 2.6, "centre_eV": -5.41, "lower_mark_eV": -9.9, "upper_mark_eV": -2.3}}, "states_at_the_fermi_level_per_eV_per_atom": 0.32, "mean_states_per_eV_per_atom_in_ranges_from_the_fermi_level": {"−1.5 to 0 eV": 0.47, "−0.3 to 0 eV": 0.38, "0 to 0.3 eV": 0.33, "0 to 1.5 eV": 0.37}, "shares_at_the_fermi_level_percent": {"Fe 3d": 70, "Nb 4d": 16, "B 2p": 11, "the rest": 4}, "states_at_the_fermi_level_per_eV_per_atom_of_its_element": {"Nb 4d": 0.36, "Fe 3d": 0.79, "B 2p": 0.06}}, "structure": {"cell": {"a": 2.999, "b": 3.187, "c": 12.718}, "sites": [["Nb", "2a", 0, 0, 0], ["Fe", "4j", 0.5, 0, 0.1855], ["B", "4i", 0, 0, 0.4265], ["B", "4j", 0.5, 0, 0.3514]], "relaxed_in": "r²SCAN", "starting_structure": "a calculated one, made by putting other elements into a structure from the Materials Project or the Crystallography Open Database and relaxing it with the learned potential PET-OMat"}, "ground_state": {"method": "r²SCAN", "program": "our DFT code", "energy_above_hull_meV_per_atom": 33, "magnetic_order": "antiferromagnetic"}, "notes_on_the_results": {"notes": ["Within 1.5 eV of the Fermi level the density of states, per eV and atom and averaged over about 0.1 eV, is highest (0.73) at −0.70 eV. It stays above half of that from −1.08 to −0.12 eV. Within 1.5 eV of the Fermi level it is lowest (0.29) at +0.30 eV.", "The remaining notes are on the crystal's structure and ground state.", "In its magnetic order, a distortion shifts atoms by up to 0.01 Å, which is averaged out in the structure that is given."]}, "run_times": {"this_property": ["Our DFT code, r²SCAN single point with density of states (14 atoms, 864 k-points, 5,324-point k-mesh for the density of states, spin-polarised): 86 s on 16 vCPUs (AMD EPYC)."]}}